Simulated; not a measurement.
{"formula": "CaLa2Se4", "space_group": "P2/m", "property": "electric field gradients and quadrupole couplings", "method": {"name": "r²SCAN+rVV10", "program": "dft", "known_error": "In our tests on 74 crystals, 83 quadrupole couplings of various elements lay typically 10% from the measured ones, and within 25% four times in five, though small ones can be far off."}, "notes": ["The gradients are for atoms at rest. Vzz is the tensor's principal value of largest size. A coupling is the size of eQVzz/h, for the isotope's tabulated quadrupole moment Q (Stone, IAEA, INDC(NDS)-0833, 2021). A site's number counts its element's sites in the structure's order.", "The remaining notes are on the crystal's structure and ground state.", "The gap in r²SCAN+rVV10 is typically 20 to 30% too narrow, by our tests."], "caution": "Some of these results are doubtful; see the notes after them.", "structure": {"cell": {"a": 7.447, "b": 4.351, "c": 7.155, "beta": 108.93}, "sites": [["Ca", "1a", 0, 0, 0], ["La", "1f", 0, 0.5, 0.5], ["La", "1g", 0.5, 0, 0.5], ["Se", "2m", 0.24, 0, 0.7409], ["Se", "2n", 0.2513, 0.5, 0.2452]], "relaxed_in": "r²SCAN+rVV10", "starting_structure": "a guess, made by putting other elements into a structure that a learned potential had relaxed, and scaling its cell"}, "values": {"sites": {"Ca": {"Vzz_1e21_V_per_m2": -1.24, "asymmetry": 0.18, "isotope": "43Ca", "quadrupole_coupling_size_MHz": 1.22, "highest_NQR_line_MHz": 0.261}, "La1": {"Vzz_1e21_V_per_m2": -3.74, "asymmetry": 0.9, "Vzz_axis": "along b", "isotope": "139La", "quadrupole_coupling_size_MHz": 18.6, "highest_NQR_line_MHz": 3.64}, "La2": {"Vzz_1e21_V_per_m2": -5.7, "asymmetry": 0.33, "Vzz_axis": "towards a neighbouring Se", "isotope": "139La", "quadrupole_coupling_size_MHz": 28.4, "highest_NQR_line_MHz": 6.02}, "Se1": {"Vzz_1e21_V_per_m2": 4.65, "asymmetry": 0.08}, "Se2": {"Vzz_1e21_V_per_m2": -6.32, "asymmetry": 0.07}}}, "ground_state": {"method": "r²SCAN+rVV10", "program": "dft", "energy_above_hull_meV_per_atom": 125, "magnetic_order": "none"}, "notes_on_the_results": {"notes": ["Where the asymmetry is near 1, Vzz's sign and axis say little.", "The remaining notes are on the crystal's structure and ground state.", "Another structure of this formula, one built by analogy with a form of SrLa₂Se₄, in space group I-42d, lies 119 meV per atom below the crystal."]}, "run_times": {"this_property": ["r²SCAN+rVV10 single point with electric field gradients (7 atoms, 180 k-points): 22 s on 4 vCPUs (AMD EPYC)."]}}